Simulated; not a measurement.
{"formula": "Sr2TaMoO6", "space_group": "P2_1/c", "property": "orbital make-up of the electronic states", "method": {"name": "r²SCAN+U (U = 2.7 eV on Mo), with Löwdin's projections of the states", "program": "our DFT code", "known_error": "In our tests on eleven compounds of Cr to Ni, VASP's U, which acts on other orbitals than our DFT code's, gave the d states 1 to 9 points more of the valence edge, in one made the lowest empty state another band's, and moved the d states' centre up by up to 0.4 eV and the anion's p down by up to 0.6 in the five where those were compared, while another choice of orbitals often changes a share by 10 to 60% of itself."}, "notes": ["Our DFT code projects the states on free atoms' orbitals, made orthogonal by Löwdin's method, and our own script averages over energy, so counts and shares are approximate.", "A shell's centre is the mean energy of the middle 80% of its filled states, over all its element's atoms, and its marks are the means around their 10% and 90% points. Its count includes its share of the bonds, so a formally empty shell has one too.", "What a shell has below the lowest energy that is counted, as in the 2s bands of N, O and F, is left out, so its count can be short.", "Energies are from the valence-band top, and states are counted down to −12 eV. A shell may have gaps between its marks, so its centre is a mean and needn't be a level. Weight in a distant band can pull a mark far out, and the centre too.", "The U lowers the filled states of the shell that it acts on and raises the empty ones, so these figures depend on its size.", "The shares of the highest filled and the lowest empty state are means over any states that are degenerate with them. Those within 0.3 eV can differ, since a flatter band nearby can outweigh that state.", "The rest of the states lies in shells that aren't named, such as most elements' outer s, or in no orbital, as between the atoms. Most metals' empty p shells aren't projected on, so their neighbours' counts and shares take in part of that weight.", "The empty d shell of Sr is projected on for the shares, and not for the counts.", "The d shell of Sr is wide enough to take in part of the neighbours' states, so its weight in the filled states can be too high.", "These states are calculated without spin–orbit coupling, which would split Ta 5d.", "The remaining notes are on the crystal's structure and ground state.", "The gap in r²SCAN+U may be too narrow, but a U on Mo or W can also open a gap in a crystal that is really a metal.", "r²SCAN+U can choose the wrong magnetic order, or give one to a crystal that really has none."], "caution": "The crystal's structure or ground state is in some doubt; see the notes after the results.", "structure": {"cell": {"a": 5.705, "b": 5.709, "c": 9.873, "beta": 125.22}, "sites": [["Sr", "4e", 0.2466, 0.0238, 0.7504], ["Ta", "2a", 0, 0, 0], ["Mo", "2d", 0.5, 0, 0.5], ["O", "4e", 0.1783, 0.2262, 0.4682], ["O", "4e", 0.2426, 0.7113, 0.4698], ["O", "4e", 0.3016, 0.0113, 0.2421]], "relaxed_in": "r²SCAN+U (U = 2.7 eV on Mo)", "starting_structure": "a calculated one from the Alexandria database"}, "values": {"filled_shells": {"Ta 5d": {"electrons_per_atom": 2.4, "centre_eV": -5.35, "lower_mark_eV": -6.3, "upper_mark_eV": -3.2}, "Mo 4d": {"electrons_per_atom": 4.1, "centre_eV": -3.17, "lower_mark_eV": -6.1, "upper_mark_eV": -0.4}, "O 2p": {"electrons_per_atom": 5.1, "centre_eV": -3.95, "lower_mark_eV": -6.0, "upper_mark_eV": -2.3}}, "shares_within_0.3_eV_of_the_valence_band_top_percent": {"Mo 4d": 54, "O 2p": 42, "Sr 4d": 2, "Ta 5d": 1, "the rest": 2}, "shares_within_0.3_eV_of_the_conduction_band_bottom_percent": {"Ta 5d": 51, "Mo 4d": 36, "O 2p": 6, "Sr 4d": 5, "the rest": 2}, "shares_of_the_highest_filled_state_percent": {"Mo 4d": 53, "O 2p": 44, "Sr 4d": 1, "Ta 5d": 1, "the rest": 1}, "shares_of_the_lowest_empty_state_percent": {"Ta 5d": 51, "Mo 4d": 39, "Sr 4d": 5, "O 2p": 4, "the rest": 1}}, "ground_state": {"method": "r²SCAN+U", "program": "our DFT code", "energy_above_hull_meV_per_atom": 0, "magnetic_order": "antiferromagnetic"}, "notes_on_the_results": {"notes": ["The remaining notes are on the crystal's structure and ground state.", "The lowest calculated mixture of competing phases rests on the fitted energy of Mo, with which that metal's compounds are usually off by 0.1 eV for each of its atoms, and seldom by over 0.3. Alloys and other metal-rich compounds of Mo are left out in r²SCAN+U, and one of them might lower the mixture."]}, "run_times": {"this_property": ["Our DFT code, r²SCAN+U single point with density of states, 2 runs (20 atoms, 75 k-points, 700-point k-mesh for the density of states, spin-polarised): 2.5 to 2.8 min each on 16 vCPUs (AMD EPYC).", "Of these, the runs added for the analysis of the shells (methods run: r²SCAN+U) used 45 vCPU-minutes.", "Of these, the runs added for the analysis of the band edges (methods run: r²SCAN+U) used 40 vCPU-minutes.", "A calculation may also rest on runs that weren't added for it."]}}